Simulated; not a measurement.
{"material": "R-3m Y₂C(10-14) on C2/c Cu₆Sn₅(001)", "family": "joints between two conductors", "design": {"substrate": "Cu6Sn5", "film": "Y2C", "fit": 1}, "method": "One abrupt interface between two stoichiometric slabs in vacuum, at 0 K, with the film strained to the substrate. Indices are on the axes of each space group's standard setting. Each crystal was relaxed beforehand in r²SCAN+rVV10 in VASP. The learned potential PET-MAD ranked its faces and endings, and with D3 chose the arrangement, and but for magnetic metals and some other magnets set the film's thinning and inner displacements and each slab's far face, which DFT holds as they are. r²SCAN+rVV10 in our DFT code (PAW, 480 eV, dipole correction) relaxed up to 6 Å on each side of the interface, and the same atoms of each slab alone, for up to three pairs of endings. The values are those of the pair with the highest work of separation less the cost of its two cuts, which is the potential's less what the bare slabs gain in DFT.", "check_against_measurements": {"summary": "The works were compared with published values for 30 pairs. The 6 pairs of solid elements, whose values rest on estimated surface energies, were 0.27 J/m² off (root mean square), but the 24 of a metal on a carbide, nitride or boride, mostly measured as liquid drops and then raised by 28% (the median by which the solid metals' calculated surface energies exceed their liquids' measured surface tensions), were 1.3 J/m² too high on average, and their differences hardly beat predicting none (1.15 against 1.26 J/m²). The work functions of 41 faces, nearly all of elements, were 0.31 eV off, and 0.11 eV too low on average. Works between other compounds, and the distance, are unchecked. About a fifth of the library was added after this comparison: most of its magnets, ordered alloys and semimetals, every crystal of over 24 atoms, and those with Pr, Nd or a noble gas.", "properties": {"work of separation": {"bar": "missed, with an error in a change of 1.18 J/m², against a bar of 0.45 and 1.44 for predicting no change", "least_change_taken_as_resolved": "1.45 J/m²"}, "contact potential": {"bar": "missed, with an error in a change of 0.41 eV, against a bar of 0.30 and 0.82 for predicting no change", "least_change_taken_as_resolved": "0.45 eV"}}}, "warnings": ["Nothing tests how far the two crystals would react in time, or whether this interface could be grown. Other faces, endings or oxygen contents can give very different values."], "caution": "Some of these results are doubtful; see the notes after them.", "substrate": {"formula": "Cu6Sn5", "space_group": "C2/c", "lattice_lengths_A": [10.944, 7.237, 9.824], "face": "(001)", "cells_in_the_ending": 1, "outer_planes_before_relaxing": "Cu, Sn at 0.3 Å, Cu at 0.9 Å, CuSn at 1.4 Å", "on_the_relaxed_bare_face": "each element's outermost atom lies at a depth of 0.0 Å for Sn and 0.1 Å for Cu", "bare_work_function_eV": 4.48}, "film": {"formula": "Y2C", "space_group": "R-3m", "lattice_lengths_A": [3.61, 3.61, 18.305], "face": "(10-14)", "cells_in_the_ending": 1, "outer_planes_before_relaxing": "Y₂C, Y₂C at 2.7 Å", "on_the_relaxed_bare_face": "each element's outermost atom lies at a depth of 0.0 Å for Y and 0.2 Å for C", "note": "The lattice lengths are the unstrained crystal's, and the bare levels the strained film's.", "bare_work_function_eV": 2.89}, "fit": "3 cells of Y₂C(10-14) on 2 of Cu₆Sn₅(001), with [20-2-1] along [010], in 79.2 Å² and 111 atoms; the film is strained by +1.1% and −2.1% in the plane and +0.6% along its normal", "values": {"work_of_separation_J_per_m2": 2.16, "shortest_distance_across_A": 2.0, "contact_potential_eV": -1.59}, "standard_errors": {}, "definitions": {"work_of_separation_J_per_m2": "The energy to part the interface into two relaxed slabs, with the film still strained.", "shortest_distance_across_A": "The shortest distance between an atom of the substrate and one of the film.", "contact_potential_eV": "The film's work function less the substrate's, on the bare faces that join."}, "search": ["the learned potential PET-MAD, with D3's dispersion, relaxed 48 placings of 3 pairs of endings, and has a work of separation of 2.40 J/m² for this one", "Cu₆Sn₅ ends, before relaxing and in one cell of its face, in Cu, Sn at 0.3 Å, Cu at 0.9 Å, CuSn at 1.4 Å", "Y₂C ends, before relaxing and in one cell of its face, in Y₂C, Y₂C at 2.7 Å"], "other_endings": ["in the same DFT with Cu₆Sn₅ ending in Cu, CuSn at 0.9 Å, Sn at 1.3 Å, Cu at 2.1 Å, which ranks 0.09 J/m² behind: contact potential −1.53 eV and work of separation 2.10 J/m², with a bare work function of 4.42 eV for Cu₆Sn₅ and C–Cu nearest across (its joined cell's furthest atom, of Cu, moved 1.09 Å)", "in the same DFT with Cu₆Sn₅ ending in CuSn, Sn at 0.6 Å, Cu at 1.3 Å, Sn at 1.7 Å, which ranks 0.15 J/m² behind: contact potential −1.63 eV and work of separation 2.02 J/m², with a bare work function of 4.52 eV for Cu₆Sn₅ and C–Cu nearest across (its joined cell's furthest atom, of Cu, moved 2.33 Å; less sure, for a rearranged joined cell)"], "bonding": "shortest distance across 2.00 Å (C–Cu, the film's atom first); contacts within 1.17 times their covalent radii and 0.7 Å of both atoms' shortest: C–Cu 2.5 per nm² at 2.00–2.12 Å, C–Sn 1.3 per nm² at 2.24 Å, Y–Cu 12.6 per nm² at 2.90–3.51 Å, Y–Sn 6.3 per nm² at 2.98–3.43 Å", "structure": {"cell_A": [[-3.992, 6.036, 0.0], [-9.128, -6.036, 0.0], [0.0, 0.0, 40.32]], "symbols": "Sn Cu Sn Cu Sn Cu Cu Sn Cu Sn Cu Sn Cu Sn Cu Sn Cu Cu Sn Cu Sn Cu Sn Cu Sn Cu Sn Cu Cu Sn Cu Sn Cu Sn Cu Sn Cu Sn Cu Cu Sn Cu Sn Cu Sn Cu Sn Cu Sn Cu Cu Sn Cu Sn Cu Sn Cu Sn Cu Sn Cu Cu Sn Cu Sn Cu Y C Y Y C Y Y C Y Y C Y Y C Y Y C Y Y C Y Y C Y Y C Y Y C Y Y C Y Y C Y Y C Y Y C Y Y C Y", "substrate_atoms": 66, "positions_from_the_learned_potential_A": [[-7.54, -2.24, 7.3], [-4.71, 1.24, 7.76], [-10.89, -1.47, 7.67], [-6.66, -0.07, 8.56], [-2.3, 1.53, 8.68], [-8.73, -1.16, 9.49], [-4.38, 0.04, 9.94], [-8.46, -3.82, 9.9], [-10.7, -2.48, 10.35], [-3.92, 4.69, 10.92], [-3.43, 2.07, 11.22], [-9.51, -0.52, 12.04], [-5.34, 0.81, 12.29], [-10.27, -3.86, 12.57], [-7.22, -0.47, 13.34], [-4.18, 2.92, 13.67], [-9.12, -1.91, 14.26], [-8.86, -4.45, 14.72], [-11.41, -0.59, 14.72], [-1.96, 2.83, 15.17], [-1.81, 0.17, 15.76], [-4.01, 1.69, 16.17], [-8.89, -2.93, 16.85], [-6.0, 0.46, 17.09], [-2.98, 3.74, 17.65], [-7.98, -0.77, 18.04], [-3.41, 0.68, 18.57], [-9.93, -2.05, 19.2], [-12.08, -0.96, 20.39], [-9.43, -4.79, 19.35], [-2.29, 2.54, 20.53], [-7.63, -1.9, 20.41], [-4.63, 0.91, 20.8], [-4.97, 3.8, 7.3], [-7.28, -4.79, 7.76], [-4.33, -1.47, 7.67], [-4.1, 5.97, 8.56], [-8.86, 1.53, 8.68], [-2.17, -1.16, 9.49], [-10.94, 0.04, 9.94], [-5.89, 2.22, 9.9], [-4.14, -2.48, 10.35], [-6.49, -1.35, 10.92], [-9.99, 2.07, 11.22], [-2.95, -0.52, 12.04], [-7.9, -5.23, 12.29], [-7.71, 2.18, 12.57], [-4.65, 5.57, 13.34], [-6.75, -3.11, 13.67], [-6.55, 4.13, 14.26], [-6.29, 1.59, 14.72], [-4.85, -0.59, 14.72], [-8.52, 2.83, 15.17], [-8.4, 0.21, 15.69], [-10.6, 1.64, 16.13], [-6.34, 3.11, 16.85], [-12.53, 0.35, 17.03], [-5.67, -2.21, 17.23], [-5.26, 5.09, 18.2], [-10.39, 0.51, 18.7], [-3.42, -1.97, 19.12], [-5.57, -0.76, 19.35], [-7.18, 1.38, 19.5], [-5.49, -3.27, 19.6], [-5.13, 3.48, 20.31], [-9.4, 1.05, 21.28], [-9.63, -1.94, 33.02], [-10.3, -4.22, 32.75], [-7.84, -4.64, 32.75], [-7.19, -2.31, 30.36], [-7.78, -4.72, 30.33], [-12.36, -1.1, 30.23], [-7.78, -4.73, 27.85], [-12.36, -1.1, 27.73], [-9.9, -1.5, 27.62], [-9.33, 0.92, 25.21], [-9.93, -1.49, 25.14], [-10.49, -3.91, 24.96], [-9.97, -1.51, 22.56], [-7.44, -1.9, 22.63], [-8.11, -4.33, 22.23], [-3.54, 2.08, 33.02], [-4.21, -0.2, 32.75], [-1.75, -0.61, 32.75], [-10.24, -4.32, 30.36], [-1.7, -0.69, 30.33], [-6.28, 2.93, 30.23], [-1.69, -0.71, 27.85], [-6.27, 2.92, 27.73], [-3.82, 2.52, 27.62], [-12.35, -1.06, 25.3], [-3.84, 2.57, 25.25], [-4.42, 0.12, 24.99], [-3.85, 2.68, 22.87], [-1.48, 2.19, 22.57], [-2.08, -0.04, 21.92], [-6.59, 0.07, 33.02], [-7.26, -2.21, 32.75], [-4.79, -2.63, 32.75], [-4.15, -0.3, 30.36], [-4.74, -2.71, 30.33], [-9.32, 0.92, 30.23], [-4.74, -2.72, 27.85], [-9.32, 0.91, 27.73], [-6.86, 0.51, 27.62], [-6.3, 2.94, 25.3], [-6.88, 0.54, 25.15], [-7.48, -1.89, 24.97], [-6.89, 0.55, 22.66], [-4.43, 0.23, 22.66], [-4.97, -2.14, 22.17]], "relaxed_positions_A": [[-7.54, -2.24, 7.3], [-4.71, 1.24, 7.76], [-10.89, -1.47, 7.67], [-6.66, -0.07, 8.56], [-2.3, 1.53, 8.68], [-8.73, -1.16, 9.49], [-4.38, 0.04, 9.94], [-8.46, -3.82, 9.9], [-10.7, -2.48, 10.35], [-3.92, 4.69, 10.92], [-3.43, 2.07, 11.22], [-9.51, -0.52, 12.04], [-5.34, 0.81, 12.29], [-10.27, -3.86, 12.57], [-7.22, -0.47, 13.34], [-4.18, 2.92, 13.67], [-9.12, -1.91, 14.26], [-8.86, -4.45, 14.72], [-11.41, -0.59, 14.72], [-1.96, 2.83, 15.17], [-1.8, 0.17, 15.74], [-3.99, 1.68, 16.18], [-8.87, -2.95, 16.85], [-5.98, 0.45, 17.1], [-3.0, 3.75, 17.62], [-7.95, -0.78, 18.07], [-3.4, 0.71, 18.62], [-9.92, -2.08, 19.18], [-11.99, -0.95, 20.44], [-9.43, -4.86, 19.38], [-2.15, 2.56, 20.65], [-7.61, -1.92, 20.43], [-4.67, 0.95, 20.82], [-4.97, 3.8, 7.3], [-7.28, -4.79, 7.76], [-4.33, -1.47, 7.67], [-4.1, 5.97, 8.56], [-8.86, 1.53, 8.68], [-2.17, -1.16, 9.49], [-10.94, 0.04, 9.94], [-5.89, 2.22, 9.9], [-4.14, -2.48, 10.35], [-6.49, -1.35, 10.92], [-9.99, 2.07, 11.22], [-2.95, -0.52, 12.04], [-7.9, -5.23, 12.29], [-7.71, 2.18, 12.57], [-4.65, 5.57, 13.34], [-6.75, -3.11, 13.67], [-6.55, 4.13, 14.26], [-6.29, 1.59, 14.72], [-4.85, -0.59, 14.72], [-8.52, 2.83, 15.17], [-8.39, 0.21, 15.71], [-10.6, 1.64, 16.11], [-6.34, 3.08, 16.84], [-12.51, 0.34, 17.04], [-5.68, -2.22, 17.23], [-5.28, 5.09, 18.13], [-10.34, 0.5, 18.69], [-3.42, -1.95, 19.11], [-5.57, -0.76, 19.34], [-7.15, 1.4, 19.54], [-5.47, -3.26, 19.62], [-5.12, 3.55, 20.32], [-9.47, 1.08, 21.31], [-9.67, -1.84, 33.08], [-10.34, -4.12, 32.81], [-7.88, -4.53, 32.81], [-7.23, -2.2, 30.42], [-7.82, -4.61, 30.38], [-12.4, -0.99, 30.28], [-7.82, -4.62, 27.91], [-12.4, -1.0, 27.79], [-9.94, -1.39, 27.68], [-9.35, 1.0, 25.27], [-9.95, -1.41, 25.18], [-10.51, -3.83, 25.03], [-9.95, -1.46, 22.63], [-7.45, -1.83, 22.66], [-8.15, -4.32, 22.26], [-3.58, 2.19, 33.08], [-4.25, -0.09, 32.81], [-1.79, -0.51, 32.81], [-10.28, -4.21, 30.42], [-1.74, -0.59, 30.38], [-6.32, 3.03, 30.28], [-1.73, -0.6, 27.91], [-6.31, 3.03, 27.79], [-3.86, 2.63, 27.68], [-12.37, -0.98, 25.36], [-3.86, 2.64, 25.29], [-4.44, 0.2, 25.04], [-3.86, 2.74, 22.9], [-1.49, 2.25, 22.65], [-2.11, -0.01, 22.04], [-6.63, 0.17, 33.08], [-7.3, -2.11, 32.81], [-4.83, -2.52, 32.81], [-4.19, -0.19, 30.42], [-4.78, -2.6, 30.38], [-9.36, 1.02, 30.28], [-4.78, -2.61, 27.91], [-9.36, 1.02, 27.79], [-6.9, 0.62, 27.68], [-6.32, 3.02, 25.36], [-6.91, 0.61, 25.21], [-7.49, -1.82, 25.03], [-6.91, 0.6, 22.7], [-4.47, 0.29, 22.7], [-4.98, -2.09, 22.23]], "largest_force_eV_per_A": 0.048}, "notes_on_the_results": {"warnings": ["The joined cell has rearranged, moving an atom of Cu in Cu₆Sn₅ by 1.8 Å, and another search could end elsewhere."]}, "run_times": ["structure search with the learned potential PET-MAD and D3 (111 atoms): 288 s on 16 vCPUs (AMD EPYC).", "r²SCAN+rVV10 relaxation of a slab in our DFT code, 7 runs (45 to 111 atoms): 42 to 595 s each on 16 vCPUs (AMD EPYC, Intel Xeon).", "r²SCAN+rVV10 single point of a slab in our DFT code, 3 runs (111 atoms): 251 to 333 s each on 60 vCPUs (Intel Xeon).", "r²SCAN+rVV10 single point of a slab in our DFT code, 4 runs (45 to 66 atoms): 25 to 151 s each on 16 vCPUs (AMD EPYC, Intel Xeon)."]}